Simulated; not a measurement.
{"film": "amorphous InGaZnO₄", "defect": "an oxygen vacancy", "method": "Plane-wave PAW DFT in VASP 6.6.1, with the potentials In_d, Ga_d_GW, Zn, O and H, at 450 eV, in a periodic amorphous cell of about 72 metal atoms, made self-consistent at the one k-point (¼, ¼, ¼). Each run begins with a rough one in PBEsol, which in a charged cell gives a BRMIX warning, as it starts from neutral atoms. Every run is a single point at a structure that r²SCAN relaxed in our DFT code, in a cell that a learned potential had quenched. A defect's structure is a minimum from a search about one site. It needn't be the lowest there, nor its charge the stable one. The cell has one defect for about 100 O, and a uniform background cancels any charge. Its O are matched to the perfect film's by the least movement, which also names any vacant site, and a distance from the defect is from the nearest of that site and its H. The O K edge is the absorption of X-rays by one O's 1s electron, in the dipole approximation, as the mean of three polarisations. The cell is made self-consistent, without spin, with a whole 1s electron or half of one taken from that O and from the cell, in the meta-GGA r²SCAN or LAK. With that density held, the empty levels are found at four special k-points. A line's energy is its level, plus the cost in total energy of the whole hole in the same functional, plus one constant for each method, which puts crystalline ZnO's highest peak at 537.6 eV, the median of seven published spectra, which span 1.1 eV. Lines are Gaussians, 1 eV wide at half height, and there are no vibrations or excitations of a second electron. Everything is for 528 to 548 eV. The edge is where the cross-section first reaches 0.25 Mb, the mean energy is weighted by it, and a peak is a maximum that stands out by 3% of the highest. An initial-state shift is the depth of r²SCAN's 1s level with no hole, less the mean in the perfect cell. For that, the levels of the half of the atoms that lie furthest from the defect are aligned with the perfect cell's. The O is the hydroxyl's, or at a vacancy the one within 4 Å whose level the vacancy changes most, up or down. It's compared with the O at the same site of the perfect film. A film's spectrum would be the mean over all its O. In, Ga and Zn count as bonded to O within 2.65, 2.35 and 2.5 Å, and to H within 2.45, 2.2 and 2.25, and H to O within 1.3.", "film's_making": "The film is modelled by 8 cubic, periodic and stoichiometric cells of 168 atoms, with no surface and no hydrogen of their own. A learned potential cooled each from a melt, at 10 K/ps from 1,900 to 700 K, at no pressure. r²SCAN relaxed the cells to zero pressure, though a cube keeps a shear stress of about 1 GPa, and aged them: it put a vacancy (neutral, and +2) or a proton at each O, or a hydride beside each metal atom, relaxed, undid that and relaxed again, and kept any form that was over 0.04 eV lower with no O–O or metal–metal bond. A wider search can still find lower ones. A sputtered or ALD film isn't made so, and its structure may differ.", "known_errors": "At three sites in r²SCAN with a whole hole, a 3×3×3 mesh in place of the four k-points changed the cross-section by 1% on average, and moved the edge and peaks by at most 0.1 eV, though a faint peak can come or go. No larger cell was tried, and no second code has repeated a spectrum.", "lab_check": "Six measured peaks of crystalline β-Ga₂O₃, In₂O₃ and Mg(OH)₂ were compared with our nearest ones. On the scale that we had fixed beforehand, from the highest peaks of ZnO and MgO, r²SCAN's with a whole hole were 1.0 eV off on average, or 30% of the peaks' spacing, which misses our bar of 15%. That matched different peaks of MgO, so after seeing the spectra we set the scale here on ZnO alone. On it the miss is 0.5 eV (15%) with a whole hole in either functional, which is no fresh test. Half a hole does as well on the oxides, but gives no separate first peak in the hydroxide. The heights weren't checked, and we found no measured spectrum of a film like these or of a defect.", "series": "O K edges: oxygen vacancies in amorphous InGaZnO₄", "cell": {"name": "cell 1, site 162", "atoms_with_no_defect": "In24 Ga24 Zn24 O96", "side_Å": 12.93, "film's_density_g/cm³": 5.84}, "charge": "0", "metals_about_the_vacant_site_in_the_perfect_film": "In2Zn", "atoms_within_4_Å_of_the_defect_or_described_below,_by_their_numbers_in_this_cell,_xyz_in_Å": "the vacant site: 0.00 0.00 0.00; In 1: -0.61 1.29 -1.02; In 9: 0.57 -1.13 -1.22; O 121: -1.92 1.32 0.67; O 147: 0.46 2.69 0.25; O 116: -0.18 -2.81 -0.19; Zn 52: -1.92 0.15 2.16; O 107: -1.42 -1.75 2.34; O 134: 2.06 0.14 -2.54; O 161: 2.45 -2.19 -0.68; Zn 63: -0.84 2.91 1.63; O 79: -2.53 1.16 -2.15; Ga 24: -1.33 -3.16 1.15; O 104: 0.10 2.83 -2.38; O 152: 0.38 -1.95 -3.14; O 126: -0.95 1.48 3.31; O 139: 1.05 -0.62 3.62; Zn 55: 1.44 -3.61 0.47; Zn 56: -3.52 1.74 -0.30; O 93: -2.73 -1.81 -2.18", "about_this_form": ["The perfect film here is a lower form of the cell, to which the search for this defect led."], "O": "atom 126", "is": "the most changed O within 4 Å", "neighbours_(and_how_many_O_each_metal_has)": "Ga at 1.85 Å (4 O), Zn at 2.01 Å (4 O), Ga at 2.09 Å (5 O), Zn at 2.21 Å (5 O)", "from_the_defect_Å": 3.75, "in_the_perfect_film": "Ga at 1.80 Å (4 O), Zn at 1.99 Å (4 O), Zn at 2.04 Å (5 O)", "moved_from_there_Å": 0.46, "initial-state_shift_in_r²SCAN_eV": 0.07, "of_which_the_change_from_the_perfect_film_eV": 0.62, "absorption_in_the_perfect_film": {"cross-section_in_Mb_at_every_0.5_eV_from_528_eV": {"r²SCAN, whole hole": "0.00 0.00 0.00 0.00 0.01 0.04 0.10 0.19 0.35 0.52 0.64 0.68 0.71 0.72 0.76 0.86 0.97 0.99 0.92 0.88 0.90 0.87 0.74 0.57 0.48 0.41 0.33 0.28 0.29 0.31 0.34 0.37 0.39 0.39 0.39 0.38 0.37 0.41 0.44 0.43 0.42", "r²SCAN, half a hole": "0.00 0.00 0.00 0.01 0.03 0.06 0.11 0.20 0.34 0.47 0.56 0.68 0.74 0.72 0.71 0.79 1.00 1.17 1.12 1.01 1.01 1.06 0.98 0.87 0.77 0.58 0.44 0.39 0.38 0.38 0.42 0.44 0.45 0.46 0.47 0.44 0.46 0.47 0.47 0.47 0.47", "LAK, whole hole": "0.00 0.00 0.00 0.00 0.02 0.06 0.12 0.23 0.38 0.54 0.62 0.65 0.68 0.74 0.79 0.85 0.91 0.92 0.85 0.84 0.88 0.84 0.68 0.52 0.45 0.38 0.31 0.28 0.30 0.31 0.33 0.36 0.38 0.39 0.40 0.39 0.38 0.41 0.42 0.41 0.41"}, "peaks_in_eV_(and_Mb)": {"r²SCAN, whole hole": "536.3 (1.00)", "r²SCAN, half a hole": "534.0 (0.74), 536.6 (1.18), 538.5 (1.06)", "LAK, whole hole": "536.3 (0.93), 538.1 (0.88)"}, "edge_eV": {"r²SCAN, whole hole": 531.71, "r²SCAN, half a hole": 531.7, "LAK, whole hole": 531.57}, "mean_energy_eV": {"r²SCAN, whole hole": 538.61, "r²SCAN, half a hole": 538.89, "LAK, whole hole": 538.57}}, "absorption_with_the_defect": {"cross-section_in_Mb_at_every_0.5_eV_from_528_eV": {"r²SCAN, whole hole": "0.00 0.00 0.00 0.00 0.00 0.01 0.04 0.10 0.21 0.39 0.58 0.79 0.99 1.09 0.95 0.74 0.67 0.79 0.89 0.85 0.87 0.94 0.90 0.80 0.64 0.47 0.39 0.36 0.36 0.36 0.35 0.32 0.32 0.35 0.38 0.38 0.39 0.41 0.45 0.44 0.40", "r²SCAN, half a hole": "0.00 0.00 0.00 0.00 0.01 0.03 0.06 0.11 0.21 0.34 0.46 0.63 0.93 1.12 1.01 0.87 0.84 0.90 0.90 0.90 1.02 1.13 1.17 1.12 0.89 0.66 0.54 0.50 0.49 0.46 0.41 0.40 0.41 0.44 0.45 0.45 0.47 0.52 0.52 0.47 0.46", "LAK, whole hole": "0.00 0.00 0.00 0.00 0.00 0.01 0.06 0.13 0.24 0.41 0.59 0.78 0.99 1.06 0.91 0.72 0.67 0.77 0.81 0.79 0.86 0.90 0.84 0.75 0.61 0.46 0.37 0.35 0.35 0.35 0.33 0.30 0.31 0.34 0.37 0.39 0.40 0.42 0.45 0.41 0.38"}, "peaks_in_eV_(and_Mb)": {"r²SCAN, whole hole": "534.4 (1.09), 537.0 (0.89), 538.5 (0.94), 547.2 (0.46)", "r²SCAN, half a hole": "534.5 (1.12), 539.1 (1.17), 546.7 (0.53)", "LAK, whole hole": "534.4 (1.06), 538.4 (0.90), 547.0 (0.45)"}, "edge_eV": {"r²SCAN, whole hole": 532.12, "r²SCAN, half a hole": 532.14, "LAK, whole hole": 532.02}, "mean_energy_eV": {"r²SCAN, whole hole": 538.71, "r²SCAN, half a hole": 539.06, "LAK, whole hole": 538.66}}, "change_from_the_perfect_film_eV": {"edge": {"r²SCAN, whole hole": 0.42, "r²SCAN, half a hole": 0.44, "LAK, whole hole": 0.45}, "mean energy": {"r²SCAN, whole hole": 0.1, "r²SCAN, half a hole": 0.16, "LAK, whole hole": 0.1}}, "run_times": ["r²SCAN ground state, with core levels and field gradients, in VASP, 2 runs (167 to 168 atoms): 532 to 663 s each on 16 vCPUs (Intel Xeon).", "r²SCAN single point with a core hole, and its absorption at that density, in VASP, 2 runs (167 to 168 atoms): 2,758 to 2,991 s each on 16 vCPUs (AMD EPYC).", "r²SCAN single point with half a core hole, and its absorption at that density, in VASP, 2 runs (167 to 168 atoms): 1,905 to 2,629 s each on 16 vCPUs (AMD EPYC).", "LAK single point with a core hole, and its absorption at that density, in VASP, 2 runs (167 to 168 atoms): 1,605 to 1,940 s each on 16 vCPUs (AMD EPYC, Intel Xeon).", "LAK ground state, with core levels and field gradients, in VASP, 2 runs (167 to 168 atoms): 586 to 1,121 s each on 16 vCPUs (AMD EPYC, Intel Xeon)."]}